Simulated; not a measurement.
{"formula": "CdO", "space_group": "Pm-3m", "property": "Bader charges", "method": {"name": "r²SCAN, with Bader's analysis of the density", "program": "our DFT code", "known_error": "In our tests on over 100 crystals, our DFT code's and VASP's mean charges of an element differed by 0.01 e in the median, and by about 0.3 e at most, in perchlorates, where our DFT code's match a calculation with all the electrons."}, "notes": ["A Bader charge is not an oxidation state: in a salt it's usually smaller, and in an alloy it also counts how the atoms share the space.", "Our own script averages the atoms' charges, and gives any maximum of the density on a bond between two like atoms of a non-metal or metalloid to those atoms.", "Electrons between the atoms, as in an electride, count as an atom's unless the density has a maximum there."], "structure": {"cell": {"a": 2.889}, "sites": [["Cd", "1a", 0, 0, 0], ["O", "1b", 0.5, 0.5, 0.5]], "relaxed_in": "r²SCAN", "starting_structure": "a calculated one from the Materials Cloud three-dimensional crystals database, as copied in the data set Massive Atomic Diversity"}, "values": {"mean_charges_e": {"Cd": 1.2, "O": -1.2}, "mean_basin_volumes_Å3": {"Cd": 12.8, "O": 11.3}}, "ground_state": {"method": "r²SCAN", "program": "our DFT code", "energy_above_hull_meV_per_atom": 424, "magnetic_order": "none"}, "notes_on_the_results": {"notes": ["The remaining notes are on the crystal's structure and ground state.", "The crystal lies 424 meV per atom above another structure of this formula, a measured one (COD 9006671) in space group Fm-3m."]}, "run_times": {"this_property": ["Our DFT code, r²SCAN single point with Bader charges (2 atoms, 8,788 k-points): 4 s on 4 vCPUs (AMD EPYC)."]}}